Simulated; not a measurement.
{"formula": "YCo4Si", "space_group": "P-6m2", "property": "optical response and colour of a metal", "method": {"name": "r²SCAN", "program": "dft", "known_error": "In our tests on 21 metals, its reflectance near 633 nm missed the measured one by 4 percentage points in the median, but by 19 to 28 in copper, TiN and AuAl₂, and in an earlier test by 38 in VN."}, "notes": ["The spectrum is that of independent particles, without local fields or spin–orbit coupling. The free electrons' damping isn't calculated, but taken as 0.1 eV. The transitions between bands are smeared by 0.1 eV, and their lifetimes, which would smooth peaks and dips, are left out.", "A reflectance is a flat surface's at normal incidence, and the colour is that of its mirror reflection in daylight. They and ε are means over polarisations. The film is free-standing and has that mean ε, and the sunlight is AM1.5G. The sphere is far smaller than the wavelength, and a value for a range is a mean over photon energy.", "These are the figures of the magnetic order that is given, and can change much with that order. The plasma energy and colour can be far off if the moments are false.", "The lowest plasmon is taken as the first energy at which ε₁ rises through zero with an ε₂ under 2, or under 5 if that zero is sharp. The strongest peak of energy loss can lie far higher. Over 8 eV ε₁ often grazes zero, so the plasmon can be many eV wide, and another zero could have counted. Its energy hasn't been tested against measurement.", "The remaining notes are on the crystal's structure and ground state.", "r²SCAN puts the magnetic metals Cr, Fe and Co too low in energy beside many of their compounds, so one that has been made can seem unstable, most of all where that element is among its competing phases.", "r²SCAN can give a metal moments that are too large, or that the real one lacks, and can choose the wrong order."], "structure": {"cell": {"a": 5.037, "c": 3.767}, "sites": [["Y", "1a", 0, 0, 0], ["Co", "1c", "1/3", "2/3", 0], ["Co", "3k", 0.5002, 0.4998, 0.5], ["Si", "1e", "2/3", "1/3", 0]], "relaxed_in": "r²SCAN", "starting_structure": "a calculated one from the Materials Project"}, "values": {"unscreened_plasma_energy_of_free_electrons_eV": 4.18, "least_unscreened_plasma_energy_over_polarisations_eV": 3.65, "polarisation_of_plasmon_and_onset": "along c", "lowest_plasmon_eV": 16.58, "interband_onset_eV": null, "reflectance_percent": {"450 nm": 53, "550 nm": 62, "633 nm": 65, "650 nm": 65}, "permittivity_at_633_nm": {"ε1": -10, "ε2": 23}, "interband_ε2": {"0.5 eV": 68, "0.75 eV": 49, "1 eV": 40, "1.25 eV": 40, "1.5 eV": 28, "2 eV": 22, "3 eV": 10, "5 eV": 7.8}, "plasmonic_quality_−ε1/ε2_at_633_nm": 0.43, "colour_CIELAB": {"L*": 83, "a*": 1, "b*": 7, "C*": 7}, "sunlight_absorbed_by_an_opaque_piece_percent": 37, "daylight_through_a_10_nm_film_percent": 24, "width_of_hyperbolic_range_eV": 0.0, "absorption_of_a_small_sphere_in_water_um2_per_um3": {"400 to 700 nm": 18, "700 to 1350 nm": 4.4}, "mean_interband_ε2_from_800_to_2500_nm": 43}, "ground_state": {"method": "r²SCAN", "program": "dft", "energy_above_hull_meV_per_atom": 84, "magnetic_order": "ferromagnetic"}, "notes_on_the_results": {"notes": ["The free electrons' plasma energy is 4.18 eV (3.7 across c and 5.1 along c). The plasmon is given for light polarised along c, where the crystal conducts best. That polarisation's ε₁ first rises through zero at 1.11 eV, but with an ε₂ of 33 that is too damped to count as a plasmon. The lowest zero that is sharp, or has little loss, is the plasmon at 16.58 eV.", "For light polarised along c, the ε₂ of the transitions between bands is already over 1 at 0.3 eV, the lowest energy that is looked at, so no onset is given. A clear window, in which it stays under 1 just above the plasmon, is looked for only where the plasmon lies under 5 eV.", "At 633 nm, depending on the polarisation, it reflects 63% across c and 70% along c, a contrast of 8 points by the unrounded values.", "The absorption of a small sphere of it in water has no strong, clear peak between 0.5 and 5 eV, but rises to 63 μm² per μm³ by 5 eV. The sphere's plasmon needs ε₁ near −3.5 and a small ε₂.", "From 3.98 eV to 4.51 eV, ε₁ is negative for one polarisation and positive for another, and that is the widest of several such stretches. But to count as hyperbolic it has to be larger in size than ε₂ in both, and no such range is 0.05 eV wide. Within that stretch it comes nearest at 4.13 eV, where ε is 0.55 + 7.7i across c and −0.47 + 6.9i along c."]}, "run_times": {"this_property": ["r²SCAN single point with independent-particle optics (6 atoms, 1,300 k-points, 97 bands, k·p interpolation between the k-points, spin-polarised): 5.1 min on 4 vCPUs (Intel Xeon)."]}}